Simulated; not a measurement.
{"molecule": "CuCp(NH3)", "what": "The cross section and rate for the ionisation of ammine(cyclopentadienyl)copper by electrons, with its polarisability, in the gas", "formula": "C5H8CuN", "ligands": {"Cp": "cyclopentadienyl", "NH3": "ammine"}, "about": "Each species is calculated as one molecule in vacuum, in its lowest form found. Molecules are chosen to fill series, and some have never been made.", "series": ["The ions of MCp(NH3), in the gas", "The ions of Cu(NH3)X, in the gas", "The ions of CuCpL (L neutral), in the gas"], "method": {"structure": "The lowest form found of the neutral, a singlet, from starts that the learned potential OrbMol-v2 proposed. It was relaxed in ωB97X-D3(BJ), in PySCF.", "cross_section": "The binary-encounter-Bethe (BEB) model of Kim and Rudd (Phys. Rev. A 50, 3954), a formula with no fitted constant, on the binding and kinetic energies of Hartree–Fock orbitals from PySCF 2.15.1. Those are in def2-TZVP. The level with the largest share (93%) of the orbital that ωB97X-D3(BJ)'s ion lacks is moved to ωB97M-V's vertical ionisation energy, as is any that lies above that, and the others keep Hartree–Fock's energies, which are often too deep. The rates depend strongly on those levels, so they're rougher than the peak. It's the total over all the ions that a collision gives, but leaves out excitation followed by autoionisation. Orbitals of like energies are listed together. Atoms beyond Ne have that basis uncontracted, and SBKJC core potentials, after Huo and Kim (Chem. Phys. Lett. 319, 576). Ionisation from those cores is left out.", "on_G₀W₀'s_levels": "The same sum, on ωB97X-D3(BJ)'s orbitals in that basis, with their binding energies from PySCF's G₀W₀ (density-fitted, by analytic continuation), and with no level moved. Each estimates a band of the photoelectron spectrum, without spin–orbit coupling, though beyond about 20 eV a real band often breaks up into satellites. Levels that DFT puts deeper than 40 eV only keep DFT's energies, and are marked so. A level's make-up is Löwdin's, in the free atoms' orbitals.", "dipole_and_polarisability": "ωB97M-V without its VV10 term, in PySCF, with all electrons in x2c-TZVPPall and diffuse functions. The polarisability is the electronic part alone, from the dipole in small static fields."}, "checks_against_measurements": ["On 1 measured peak cross section of a transition metal's compound, BEB on Hartree–Fock's levels is off by 0.30 Å² (2.0%), but that is too few to judge. BEB on G₀W₀'s levels is off by 9.7%.", "The rates, and the cross sections away from the peak, aren't checked.", "On 23 measured first photoelectron bands of transition metals' compounds (mostly closed shells), G₀W₀ is off by a mean of 0.25 eV (2.6%) and at most 0.7 eV, which passes the limit of 5% that was set beforehand. Their deeper levels aren't checked.", "On 16 measured polarisabilities (of hydrides, halides, three metallocenes and OsO4), ωB97M-V is off by a mean of 0.31 Å³ (3.6%), which passes the limit of 6% that was set beforehand, as do its trends. It had no case like this one, so this counts as unchecked."], "vertical_ionisation_energy_eV": {"ωB97M-V": 6.85, "PBE0-D3(BJ)": 6.72, "r²SCAN-D4": 6.61, "B2GP-PLYP-D3(BJ)": 6.84, "CCSD(T)": 6.96}, "Hartree–Fock_orbitals_[binding_eV,kinetic_eV,electrons]": [[7.0, 46.4, 4, "moved to the ionisation energy"], [11.1, 210.1, 2], [12.3, 236.2, 4], [12.5, 202.5, 4], [13.2, 51.7, 4], [13.3, 27.0, 2], [14.2, 68.3, 4], [15.4, 68.8, 2], [18.1, 28.7, 2], [19.0, 36.8, 8], [24.9, 41.4, 4], [30.6, 37.9, 2], [33.1, 49.4, 2], [91.0, 137.2, 6], [139.6, 72.0, 2], [304.5, 435.9, 10], [424.9, 601.9, 2]], "BEB_cross_section_Å²": {"8 eV": 0.58, "10 eV": 1.58, "12 eV": 2.44, "15 eV": 4.06, "20 eV": 7.11, "30 eV": 12.0, "50 eV": 16.4, "70 eV": 17.6, "100 eV": 17.5, "200 eV": 14.7, "500 eV": 9.17, "1000 eV": 5.75}, "its_peak": {"eV": 81, "Å²": 17.7}, "BEB_rate_coefficient_for_Maxwellian_electrons_m³_per_s": {"kT = 2 eV": {"value": 1.7e-15, "with_the_methods'_highest_and_lowest_ionisation_energies": [1.5e-15, 1.9e-15]}, "kT = 3 eV": {"value": 7.6e-15, "with_the_methods'_highest_and_lowest_ionisation_energies": [7.2e-15, 8.5e-15]}, "kT = 5 eV": {"value": 3.3e-14, "with_the_methods'_highest_and_lowest_ionisation_energies": [3.2e-14, 3.5e-14]}, "kT = 10 eV": {"value": 1.3e-13, "with_the_methods'_highest_and_lowest_ionisation_energies": [1.3e-13, 1.4e-13]}}, "on_G₀W₀'s_levels": {"G₀W₀_levels_[binding_eV,kinetic_eV,electrons,make-up]": [[6.8, 84.9, 4, "78% C 2p"], [8.2, 222.6, 2, "83% Cu 3d"], [8.8, 252.4, 4, "98% Cu 3d"], [9.3, 194.3, 4, "73% Cu 3d, 24% C 2p"], [12.0, 38.2, 4, "78% C 2p"], [12.3, 33.4, 2, "76% C 2p"], [12.7, 42.2, 4, "66% C 2p, 24% H 1s"], [14.0, 51.3, 2, "65% N 2p"], [16.5, 27.9, 2, "56% C 2p, 30% H 1s"], [16.9, 36.6, 4, "48% C 2p, 25% C 2s"], [18.3, 37.7, 4, "66% N 2p, 31% H 1s"], [21.3, 42.1, 4, "55% C 2s, 29% C 2p"], [25.7, 38.5, 2, "64% C 2s, 25% C 2p"], [29.5, 50.4, 2, "61% N 2s, 35% H 1s"], [77.9, 137.1, 6, "100% Cu 3p", "DFT's"], [121.7, 71.9, 2, "99% Cu 3s", "DFT's"], [278.6, 435.5, 10, "99% C 1s", "DFT's"], [393.9, 601.4, 2, "100% N 1s", "DFT's"]], "BEB_cross_section_Å²": {"8 eV": 0.376, "10 eV": 1.22, "12 eV": 2.16, "15 eV": 4.38, "20 eV": 8.14, "30 eV": 13.9, "50 eV": 19.0, "70 eV": 20.3, "100 eV": 20.2, "200 eV": 17.0, "500 eV": 10.7, "1000 eV": 6.75}, "its_peak": {"eV": 82, "Å²": 20.5}, "BEB_rate_coefficient_for_Maxwellian_electrons_m³_per_s": {"kT = 2 eV": 1.4e-15, "kT = 3 eV": 7.3e-15, "kT = 5 eV": 3.5e-14, "kT = 10 eV": 1.5e-13}, "agreement": "Its first level, at 6.80 eV, is 1% below ωB97M-V's vertical ionisation energy without its spin–orbit shift. Its peak is 15% above that on Hartree–Fock's levels, and its rate at kT = 3 eV is 4% below theirs."}, "in_ωB97M-V": {"dipole_moment_D": 6.42, "mean_polarisability_Å³": 13.4}, "atoms_in_ωB97X-D3(BJ)_Å": "Cu 0.000 0.000 0.000; C 1.885 0.682 1.014; C 2.231 0.093 -0.236; C 1.811 -1.270 -0.213; C 1.203 -1.522 1.053; C 1.249 -0.314 1.811; H 2.098 1.707 1.320; H 2.755 0.588 -1.055; H 1.963 -2.001 -1.008; H 0.814 -2.481 1.398; H 0.896 -0.187 2.836; N -1.737 0.575 -0.751; H -2.334 0.975 -0.034; H -2.236 -0.205 -1.166; H -1.611 1.278 -1.472", "run_times": ["ωB97X-D3(BJ) relaxations of a neutral species, with its vibrations, and its single points in four functionals and with spin–orbit coupling, and its ions at that structure, its Hartree–Fock orbitals and its dipole in small fields, in PySCF (15 atoms): 560 s on 8 vCPUs (AMD EPYC).", "ωB97X-D3(BJ) single points of a neutral and its cation, with the neutral's Hartree–Fock orbitals and G0W0 levels, in PySCF (15 atoms): 106 s on 8 vCPUs (Intel Xeon)."]}